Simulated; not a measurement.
{"material": "amorphous Hf₆₀Al₁₆Zr₁₆Ta₈ oxide", "nominal_atomic_percent": {"Al": 5.41, "Hf": 20.27, "O": 66.22, "Ta": 2.7, "Zr": 5.41}, "how_its_cells_were_made": "The learned potential PET-MAD-S 1.6 cooled 6 melts of about 99 atoms (starting temperature 4000 to 4400 K) at 93 to 260 K/ps, with its pressure corrected to DFT's, to 45% of their starting temperature, and then to 300 K in a few ps. VASP, in r²SCAN+rVV10 without spin, then relaxed each glass's atoms and volume at 0 K. Springs kept the hot anions from pairing. So fast a quench leaves more disorder than a real glass has, and the composition may really crystallise or unmix.", "cells": 6, "density": {"method": "The volume that VASP's r²SCAN+rVV10 gave after the learned potential's quench.", "known_error": "It was 4% from the measured density (root mean square) in 45 oxide glasses and dense films.", "g_per_cm3": 7.89}, "thermal_conductivity": {"method": "Calculated by the harmonic theory of Allen and Feldman, in r²SCAN+rVV10 without spin, by our plane-wave PAW DFT code. That relaxed each cell's atoms again at its volume, to 0.003 eV/Å, and found its force constants by perturbation theory, at 500 eV and Γ. They were interpolated to 4×4×4 wavevectors, with the long-ranged forces of the Born charges. A mode's diffusivity sums its couplings to the others by the heat flux, and we gave that sum's delta function a Gaussian's standard deviation of 1.2 meV, which is four spacings of the lower half of the modes. The modes have Bose–Einstein statistics, and the structure is frozen at every temperature. Anharmonicity, the long free paths of sound waves, any electrons' heat and a film's interfaces are left out.", "known_error": "It usually reads low, and it failed its check on films. For about 55 bulk oxide glasses at room temperature, it gave a median 0.8 of the measured value, and 0.65 to 1.1 for eight in ten. About a quarter of those were measured as diffusivities, which we multiplied by our own heat capacities. For 19 oxide and nitride films the median was 0.8 too, but that range was 0.5 to 1.6, and it predicted the changes between one laboratory's films no better than assuming none. In–Zn and In–Ga–Zn oxides read 0.45 to 0.75, and no oxide of Hf or Zr could be checked. Other temperatures are nearly unchecked, and the cold values can be much lower still, as Si₃N₄'s was at 100 K.", "numerical_tests": "In tests on three to fourteen oxide cells each, other k-points, a higher cutoff or HSE06 moved the value at 300 K by under 2%. Twice the atoms moved Al₂O₃'s by 2%, and SiO₂'s by −1 ± 8%. VASP's force constants, with our own sum, agreed within 3% in two cells.", "cautions": ["Some of these results are doubtful; see the notes after them."], "at_300_k_w_per_m_k": 0.849, "its_standard_error_over_the_cells": 0.02, "by_cell_at_300_k_w_per_m_k": {"1": 0.821, "2": 0.836, "3": 0.826, "4": 0.933, "5": 0.902, "6": 0.776}, "thermal_diffusivity_at_300_k_mm2_per_s": 0.338, "by_temperature_w_per_m_k": {"100 K": 0.394, "150 K": 0.559, "200 K": 0.686, "250 K": 0.78, "300 K": 0.849, "400 K": 0.936, "500 K": 0.985, "600 K": 1.01}, "notes_on_the_results": {"cautions": ["In cells 5 and 6, the Bragg reflections are near or over our limit for a glass, so there may be some crystalline order.", "In cell 3, some interpolated modes away from Γ are imaginary, and are left out."]}}, "minimum_thermal_conductivity": {"method": "Cahill and Pohl's formula, for comparison, with the speeds of sound from Voigt's averages of VASP's r²SCAN+rVV10 elastic constants. For those a learned potential proposed how the ions follow a strain.", "known_error": "For about 75 oxides and nitrides, the value at 300 K was a median 1.0 times the measured one, and 0.7 to 1.6 for eight in ten. Such cells' Young's moduli average about a fifth under the measured ones, so the speeds are probably a tenth low.", "longitudinal_and_transverse_speeds_km_per_s": [5.11, 2.64], "at_300_k_w_per_m_k": 0.97, "at_high_temperature_w_per_m_k": 1.1}, "thermodynamics": {"method": "Our harmonic sums over the same r²SCAN+rVV10 modes of our DFT code, at constant volume.", "known_error": "They weren't checked against measurements. They leave out anharmonicity, expansion, the glass transition and the configurational entropy.", "heat_capacity_j_per_g_k": {"100 K": 0.127, "150 K": 0.194, "200 K": 0.247, "250 K": 0.288, "300 K": 0.318, "400 K": 0.357, "500 K": 0.38, "600 K": 0.393}, "vibrational_entropy_at_300_k_j_per_k_and_mole_of_atoms": 19.1, "zero_point_energy_mev_per_atom": 71.3}, "vibrations": {"method": "Our sums over the same harmonic r²SCAN+rVV10 modes and Allen–Feldman diffusivities of our DFT code, with the cells pooled. A participation ratio is 1 where all atoms share a mode's energy equally.", "known_error": "They weren't checked against measurements. In four cells of various glasses, VASP's wavenumbers agreed within about 5 cm⁻¹ (root mean square). So small a cell describes the lowest band poorly, and overstates a localised mode's participation ratio.", "columns": ["per cent of the modes", "their mean diffusivity in mm²/s", "per cent of the conductivity at 300 K", "their mean participation ratio at Γ", "per cent of the infrared intensity at Γ, by the Born charges of every cell"], "by_wavenumber_per_cm": {"0 to 50": [1.5, 0.855, 5.1, 0.13, 0.2], "50 to 100": [7.1, 0.48, 13.5, 0.22, 0.8], "100 to 150": [9.2, 0.383, 13.6, 0.25, 1.5], "150 to 200": [8.3, 0.342, 10.7, 0.32, 2.9], "200 to 250": [8.0, 0.291, 8.5, 0.37, 6.4], "250 to 300": [7.4, 0.288, 7.4, 0.36, 9.5], "300 to 350": [7.2, 0.31, 7.3, 0.38, 11.5], "350 to 400": [7.0, 0.307, 6.6, 0.37, 12.3], "400 to 450": [6.9, 0.32, 6.3, 0.36, 12.2], "450 to 500": [6.9, 0.307, 5.6, 0.34, 10.4], "500 to 550": [6.3, 0.293, 4.4, 0.33, 7.8], "550 to 600": [5.4, 0.272, 3.3, 0.29, 7.6], "600 to 650": [4.4, 0.285, 2.5, 0.27, 5.2], "650 to 700": [3.5, 0.31, 1.9, 0.28, 2.8], "700 to 750": [3.6, 0.286, 1.6, 0.26, 2.5], "750 to 800": [3.3, 0.24, 1.1, 0.2, 2.7], "800 to 850": [2.1, 0.167, 0.4, 0.13, 1.6], "850 to 900": [1.4, 0.098, 0.1, 0.06, 1.7], "900 to 950": [0.6, 0.061, 0.0, 0.03, 0.5], "1000 to 1050": [0.1, 0.02, 0.0, 0.02, 0.1]}}, "dielectric_response": {"method": "Perturbation theory in r²SCAN+rVV10 by our DFT code, on a shifted 2×2×2 mesh, with the ions' part from the harmonic modes at Γ. One soft mode can dominate that part in a cell, so these are medians over every cell.", "known_error": "These weren't themselves checked against measurements. In 356 oxide cells both constants were a median 2% above those of a method in VASP, whose static constant erred by about 25% against measured oxides. That one was 1.6 to 1.8 times too high for five of nine films with much La or Zr, and only 0.4 to 0.6 of the four highest measured constants, those of Nb₂O₅, SrTa₂O₆, LaLuO₃ and a bismuth borate.", "electronic_dielectric_constant": 4.23, "static_dielectric_constant": 20.2, "mean_born_charges_e": {"Al": 3.1, "Hf": 4.98, "O": -2.43, "Ta": 5.92, "Zr": 5.03}}, "notes_on_the_results": {"remarks": ["1 of the 6 melts showed Bragg peaks at first, and ended amorphous only when cooled again, faster."]}, "run_times": ["r²SCAN+rVV10 relaxation, perturbation theory with a field and Allen–Feldman sums in our DFT code, 6 runs (98 to 100 atoms): 639 to 1,278 s each on 16 vCPUs (AMD EPYC)."]}